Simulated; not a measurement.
{"material": "SrPb3", "space_group": "Pm-3m (221)", "method": "Plane-wave PAW DFT in our DFT code, on a perfect, fully ordered crystal, which may really be disordered, or stable only at another pressure or temperature. The main method, r²SCAN, relaxed it at 0 K within its space group, and searched its primitive cell for a lower electronic or magnetic state. Its Fermi surface is in r²SCAN, PBEsol, LAK (the meta-GGA of Lebeda, Aschebrock and Kümmel), HSE06 and r²SCAN with spin–orbit coupling, all from that structure and any moments, with no further search. Spin–orbit coupling is left out unless it's named. The interpolated bands were cut into sheets at a row of energies, for a thermal mean at 295 K, and Chambers's formula was summed over the electrons' semiclassical orbits on them, without magnetic breakdown. Except in any section on phonons, the scattering isn't calculated. Every state is assumed to have either the same mean free path λ or the same relaxation time, whose size then cancels from the weak-field Hall coefficient. In r²SCAN, PBEsol, LAK and HSE06 the sheets are the program's coarser ones, since the run with the usual ones failed. The Hall tensors for assumed scattering in r²SCAN, PBEsol, LAK and HSE06, at 295 K, and any bands' parts of them, come instead from further runs, in which our own code summed the weak-field limit of Chambers's formula over the sheets' triangles, with no orbits. Those sheets were cut at the usual accuracy, though in r²SCAN, PBEsol, LAK and HSE06 without the program's optional refinement.", "definitions": "The Hall tensor R is that of E = (R B) × J, and is negative for electrons. Its mean is a third of its trace. The Hall density is 1/|eR|, from that mean, and counts the carriers only for a single round pocket. ρλ is the resistivity times an equal path, and its mean is that of the mean conductivity. The Hall mobility is the size of the mean R over the mean resistivity, so in an anisotropic metal it mixes directions. It's left out where the anisotropy is extreme, or puts it above the mobility for every choice of axes. The ballistic conductance is per area of the named plane. x lies along a, y in the plane of a and b, and z at right angles to both.", "tests": "Our tests, as shares of a Hall tensor's largest component (or of 0.5e-10 m³/C, if that is more), for assumed scattering: in the main method, finer meshes and sheets moved about 4,000 metals' tensors at 0 K by a median 0.3%, about one in 100 by over 10%, and the worst by 56%. Our own sum over the triangles stands in for the orbits where the usual sheets failed, where ρλ differs over tenfold between directions, or where the tensors at 0 and 295 K lie very far apart. In PBEsol, VASP with BoltzTraP2 repeated 131 cells of up to 8 atoms within a median 2.5% for equal paths and 5% for equal times, though a tenth were over about 20% off, and the worst 73%. The finer settings moved the mean transverse magnetoresistance at 100 T nm by a median 0.3% of itself and up to 20%, where it's over 0.001%. HSE06's k-mesh is twice as coarse as the others', and neither it nor the phonons' meshes were tested.", "lab_check": "Our Hall coefficients missed their lab check, which was fixed beforehand for equal paths. In 15 nonmagnetic compounds at room temperature, two of them silicides and none an aluminide, the main method's differed from the measured ones by a median 59%, with one sign wrong, and 5 of 14 elements' signs were wrong too. For equal times the compounds' differed by 57%, with no sign wrong. With the phonons' own scattering they differed by 39%, with no sign wrong, in the 14 that gave a value. Most of the measurements are of films or were read off figures, and three doubtful ones were left out. Other studies of three of our worst misses, which we looked for only afterwards, differ from those used by up to tenfold and lie nearer to ours, so these figures may overstate our errors up to twofold.", "series": ["The Pb–Sr system: Hall coefficients", "Crystals in Pm-3m with 3 Pb and 1 X in the primitive cell: Hall coefficients"], "doubts": ["Some of these results are doubtful; see the notes after them."], "with_the_phonons'_scattering": {"method": "The linearised Boltzmann equation was solved at 295 K, at each functional's own 0 K lattice and without spin–orbit coupling, with harmonic phonons and their couplings from density-functional perturbation theory. It leaves out thermal expansion, anharmonicity, defects and all other scattering. The mean free path is ρλ over the resistivity, averaged over three axes.", "no_result": {"r²SCAN": "Its harmonic phonons have imaginary modes, of up to 5.8i meV, beside which the scattering has no converged value.", "PBEsol": "Its harmonic phonons have imaginary modes, of up to 1.7i meV, beside which the scattering has no converged value.", "RPBE": "Its harmonic phonons have imaginary modes, of up to 3.9i meV, beside which the scattering has no converged value."}}, "Hall_coefficient_at_295_K_for_assumed_scattering_1e-10_m3_C": {"r²SCAN": {"equal_mean_free_paths": -28.3, "equal_relaxation_times": -10.4}, "PBEsol": {"equal_mean_free_paths": -24.1, "equal_relaxation_times": -8.91}, "LAK": {"equal_mean_free_paths": -30.9, "equal_relaxation_times": -11.6}, "HSE06": {"equal_mean_free_paths": -27.1, "equal_relaxation_times": -9.72}, "r²SCAN with spin–orbit coupling": {"equal_mean_free_paths": -20.4, "equal_relaxation_times": -3.21}}, "its_mean_for_equal_paths": {"sign": "All 5 methods with a value have it negative, though they share that assumption.", "range_across_methods_1e-10_m3_C": 10.5, "as_percent_of_their_mean_size": 40.0}, "from_that_mean": {"r²SCAN": {"sign": "as of electrons", "Hall_density_1e22_per_cm3": 0.22, "Hall_density_per_atom": 0.0691, "Hall_mobility_for_each_nm_of_path_cm2_V_s": 11.2}, "PBEsol": {"sign": "as of electrons", "Hall_density_1e22_per_cm3": 0.259, "Hall_density_per_atom": 0.0813, "Hall_mobility_for_each_nm_of_path_cm2_V_s": 10.0}, "LAK": {"sign": "as of electrons", "Hall_density_1e22_per_cm3": 0.202, "Hall_density_per_atom": 0.0633, "Hall_mobility_for_each_nm_of_path_cm2_V_s": 11.6}, "HSE06": {"sign": "as of electrons", "Hall_density_1e22_per_cm3": 0.23, "Hall_density_per_atom": 0.0721, "Hall_mobility_for_each_nm_of_path_cm2_V_s": 11.0}, "r²SCAN with spin–orbit coupling": {"sign": "as of electrons", "Hall_density_1e22_per_cm3": 0.306, "Hall_density_per_atom": 0.0959, "Hall_mobility_for_each_nm_of_path_cm2_V_s": 6.72}}, "by_band_in_r²SCAN_for_equal_paths": {"about": "The bands near the Fermi level, upwards in energy, but for those with next to no part. Two that a screw axis sticks together on a face of the zone count as one.", "bands": [{"percent_of_the_conductivity": 19.1, "part_of_the_mean_Hall_coefficient_1e-10_m3_C": 6.99}, {"percent_of_the_conductivity": 80.9, "part_of_the_mean_Hall_coefficient_1e-10_m3_C": -35.3}, {"percent_of_the_conductivity": 0.0, "part_of_the_mean_Hall_coefficient_1e-10_m3_C": -0.011}]}, "magnetoresistance": {"about": "The rise of the resistivity in a field, in % and to no finer than 0.001, for equal paths. It depends only on the field times the path. A mean is over fields and currents along x, y and z. These values have no lab check.", "transverse_mean": {"r²SCAN": {"100 T nm": 7.5, "1000 T nm": 150.0}, "PBEsol": {"100 T nm": 6.9, "1000 T nm": 140.0}, "LAK": {"100 T nm": 7.8, "1000 T nm": 150.0}, "HSE06": {"100 T nm": 7.4, "1000 T nm": 150.0}, "r²SCAN with spin–orbit coupling": {"100 T nm": 3.7, "1000 T nm": 76.0}}, "longitudinal_mean": {"r²SCAN": {"100 T nm": 2.6, "1000 T nm": 21.0}, "PBEsol": {"100 T nm": 2.5, "1000 T nm": 22.0}, "LAK": {"100 T nm": 2.5, "1000 T nm": 20.0}, "HSE06": {"100 T nm": 2.5, "1000 T nm": 22.0}, "r²SCAN with spin–orbit coupling": {"100 T nm": 0.8, "1000 T nm": 9.5}}}, "Fermi_surface": {"r²SCAN": {"rho_lambda_1e-16_ohm_m2": 25.4, "mean_speed_1e5_m_s": 9.7, "ballistic_conductance_1e15_S_m2": {"(001)": 0.285, "(110)": 0.297, "(111)": 0.295}}, "PBEsol": {"rho_lambda_1e-16_ohm_m2": 24.0, "mean_speed_1e5_m_s": 9.21, "ballistic_conductance_1e15_S_m2": {"(001)": 0.305, "(110)": 0.314, "(111)": 0.309}}, "LAK": {"rho_lambda_1e-16_ohm_m2": 26.8, "mean_speed_1e5_m_s": 9.78, "ballistic_conductance_1e15_S_m2": {"(001)": 0.269, "(110)": 0.282, "(111)": 0.281}}, "HSE06": {"rho_lambda_1e-16_ohm_m2": 24.7, "mean_speed_1e5_m_s": 10.4, "ballistic_conductance_1e15_S_m2": {"(001)": 0.293, "(110)": 0.305, "(111)": 0.302}}, "r²SCAN with spin–orbit coupling": {"rho_lambda_1e-16_ohm_m2": 30.3, "mean_speed_1e5_m_s": 7.07, "ballistic_conductance_1e15_S_m2": {"(001)": 0.226, "(110)": 0.248, "(111)": 0.252}}}, "at_0_K": {"Hall_coefficient_1e-10_m3_C": {"r²SCAN": {"equal_mean_free_paths": -31.7, "equal_relaxation_times": -11.4}}, "largest_change_of_a_component_with_finer_meshes_and_sheets_in_r²SCAN": {"equal_mean_free_paths": {"1e-10_m3_C": 0.41, "percent_of_the_largest_component": 1.3}, "equal_relaxation_times": {"1e-10_m3_C": 0.12, "percent_of_the_largest_component": 1.0}}}, "copper_calculated_likewise": {"Hall_coefficient_at_295_K_1e-10_m3_C": {"with_the_phonons'_scattering": {"r²SCAN": -0.399, "PBEsol": -0.389, "RPBE": -0.477}, "equal_mean_free_paths": {"r²SCAN": -0.357, "PBEsol": -0.358, "LAK": -0.35, "HSE06": -0.375}, "equal_relaxation_times": {"r²SCAN": -0.452, "PBEsol": -0.453, "LAK": -0.444, "HSE06": -0.472}}, "transverse_magnetoresistance_at_100_T_nm_percent": {"r²SCAN": 0.027, "PBEsol": 0.027, "LAK": 0.027, "HSE06": 0.028}}, "structure_in_r²SCAN": {"conventional_cell": {"lengths_A": [5.005, 5.005, 5.005], "angles_deg": [90.0, 90.0, 90.0]}, "primitive_vectors_A": [[5.005, 0.0, 0.0], [0.0, 5.005, 0.0], [0.0, 0.0, 5.005]], "fractional_sites": [["Sr", 0.0, 0.0, 0.0], ["Pb", 0.0, 0.5, 0.5], ["Pb", 0.5, 0.0, 0.5], ["Pb", 0.5, 0.5, 0.0]]}, "notes_on_the_results": {"doubts": ["Its lattice has imaginary harmonic phonons at 295 K in r²SCAN, PBEsol and RPBE, of up to 5.8i meV. Whether the real crystal keeps this structure wasn't calculated. In r²SCAN, PBEsol and RPBE the program warned that its phonons hadn't converged with their meshes."]}, "run_times": ["r²SCAN relaxation of the crystal, with a search for lower electronic states, in our DFT code (4 atoms): 25 s on 32 vCPUs (AMD EPYC 9755).", "r²SCAN Fermi sheets at 295 K, with their orbits in a magnetic field, in our DFT code, in which at least one calculation stopped for want of memory: 31 s on 16 vCPUs (Intel Xeon).", "r²SCAN Fermi sheets at 295 K, with their orbits in a magnetic field, in our DFT code (4 atoms): 157 s on 16 vCPUs (Intel Xeon).", "r²SCAN Fermi sheets at 0 K, with their orbits in a magnetic field, in our DFT code, 2 runs (4 atoms): 44 to 73 s each on 16 vCPUs (AMD EPYC, Intel Xeon).", "PBEsol Fermi sheets at 295 K, with their orbits in a magnetic field, in our DFT code, in which at least one calculation stopped for want of memory: 40 s on 16 vCPUs (Intel Xeon).", "PBEsol Fermi sheets at 295 K, with their orbits in a magnetic field, in our DFT code (4 atoms): 61 s on 16 vCPUs (AMD EPYC).", "LAK Fermi sheets at 295 K, with their orbits in a magnetic field, in our DFT code, in which at least one calculation stopped for want of memory: 32 s on 16 vCPUs (Intel Xeon).", "LAK Fermi sheets at 295 K, with their orbits in a magnetic field, in our DFT code (4 atoms): 63 s on 16 vCPUs (Intel Xeon).", "HSE06 Fermi sheets at 295 K, with their orbits in a magnetic field, in our DFT code, in which at least one calculation stopped for want of memory: 52 s on 16 vCPUs (Intel Xeon).", "HSE06 Fermi sheets at 295 K, with their orbits in a magnetic field, in our DFT code (4 atoms): 51 s on 16 vCPUs (AMD EPYC).", "r²SCAN with spin–orbit coupling Fermi sheets at 295 K, with their orbits in a magnetic field, in our DFT code (4 atoms): 125 s on 16 vCPUs (Intel Xeon).", "r²SCAN phonons and their Hall coefficient, in our DFT code (4 atoms): 734 s on 32 vCPUs (Intel Xeon).", "PBEsol relaxation of the crystal, with a search for lower electronic states, in our DFT code (4 atoms): 18 s on 32 vCPUs (Intel Xeon).", "PBEsol phonons and their Hall coefficient, in our DFT code (4 atoms): 316 s on 32 vCPUs (Intel Xeon).", "RPBE relaxation of the crystal, with a search for lower electronic states, in our DFT code (4 atoms): 27 s on 32 vCPUs (Intel Xeon).", "RPBE phonons and their Hall coefficient, in our DFT code (4 atoms): 351 s on 32 vCPUs (AMD EPYC).", "r²SCAN Fermi sheets at 295 K, for the sum over their triangles, in our DFT code (4 atoms): 30 s on 16 vCPUs (Intel Xeon).", "PBEsol Fermi sheets at 295 K, for the sum over their triangles, in our DFT code (4 atoms): 24 s on 16 vCPUs (AMD EPYC).", "LAK Fermi sheets at 295 K, for the sum over their triangles, in our DFT code (4 atoms): 24 s on 16 vCPUs (AMD EPYC).", "HSE06 Fermi sheets at 295 K, for the sum over their triangles, in our DFT code (4 atoms): 74 s on 16 vCPUs (Intel Xeon)."]}